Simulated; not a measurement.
{"reaction": "SiCl3(NHiPr) → SiCl3(NH2) + propene", "what": "Loss of an alkene from NHiPr in trichloro(isopropylamino)silane, in the gas", "ligands": {"NHiPr": "isopropylamido", "NH2": "amido"}, "about": "Each species is calculated as one uncharged molecule in vacuum, in its lowest form found, whatever its form in a real solid, liquid or vapour. Molecules are chosen to fill series, and some have never been made.", "series": ["Loss of an alkene from NHiPr in MCl3(NHiPr), in the gas", "Loss of an alkene from X in SiCl3X, in the gas", "Loss of an alkene from NHiPr in Si(NHiPr)Z3, in the gas"], "method": {"program": "The DFT code, in Gaussian basis sets, with all electrons and scalar relativity (X2C).", "structures": "Shapes, conformers and spins were searched with the learned potential OrbMol-v2. The lowest few of each spin were then relaxed in PBE0-D3(BJ), which also gave the harmonic vibrations. That used x2c-TZVPPall on C and H, and the energies' basis on other atoms.", "energies": "Single points on those structures, each with a search for lower electronic states, in x2c-TZVPPall (quadruple zeta from K on) with added diffuse functions, and with no counterpoise correction. Open shells are unrestricted, and so is a singlet where that lowers it. Each species has the spin that is lowest in ωB97M-V, which is the main method. ωB97M(2) is a double hybrid.", "CCSD(T)": "On restricted Hartree–Fock orbitals, in x2c-TZVPPall, plus MP2's change on going to x2c-QZVPPall with added diffuse functions. Hf to Hg instead have cc-pwCVTZ-PP and cc-pwCVQZ-PP, with core potentials. The valence is correlated, with any shells just under it, and the rest is frozen. It isn't extrapolated to a complete basis.", "thermal_terms": "An ideal gas at 1 bar, of rigid rotors with PBE0-D3(BJ)'s unscaled harmonic vibrations. The entropy of modes under about 100 cm⁻¹ is damped by Grimme's formula. Only one conformer counts, so entropies and free energies of floppy molecules are rough. All the methods share these terms, and the spin–orbit shift.", "charges_and_bond_orders": "Intrinsic charges and spin populations come from the DFT code's own form of intrinsic atomic orbitals, and bond orders are Wiberg–Mayer indices in similar orbitals.", "spin_orbit_coupling": "Only degenerate radicals' first-order lowering is counted, from their PBE0 orbitals, or for a free atom from the DFT code's built-in PBE atom."}, "check_against_measurements": "This kind of step is unchecked, as the check had no such case. On 16 measured enthalpies of reductive elimination (of H2, CH4, SiH4 or a halogen, mostly from groups 13 and 14), ωB97M-V is off by a mean of 11 kJ/mol (3.7%), and passes the marks that were set beforehand.", "check_of_the_search": "Of 139 random reactions that were searched again, with 2.5 times the effort and other random starts, 0 of 263 species and 2 of 32 saddles came out over 4 kJ/mol lower. The largest fall in a barrier was 41 kJ/mol (13%). The reaction enthalpies moved by a mean of 0.1 kJ/mol (0.04%). That leaves out 1 whose repeat hadn't ended.", "products_less_reactants": {"enthalpy_at_298_K_kJ_per_mol": {"ωB97M-V": 73.1, "PBE0-D3(BJ)": 83.7, "r²SCAN-D4": 74.2, "ωB97M(2)": 75.9, "CCSD(T)": 71.4}, "agreement": "The 5 values agree on its sign. They span 12 kJ/mol, or 17% of ωB97M-V's.", "its_parts_kJ_per_mol": {"ωB97M-V electronic energy": 84.6, "spin–orbit shift": 0.0, "PBE0-D3(BJ) zero-point energy": -13.8, "heating to 298 K": 2.3}, "PBE0-D3(BJ)_entropy_at_298_K_J_per_mol_K": 181, "ωB97M-V_Gibbs_energy_at_1_bar_kJ_per_mol": {"298 K": 19, "500 K": -20, "700 K": -59}, "D3(BJ)_dispersion's_part_of_PBE0's_value_kJ_per_mol": 14.5}, "barrier": {"path": "One step, in the reactant's spin, in which a hydrogen moves from the alkyl group's second carbon to the ligand's donor atom, whose bond to that group breaks. No other mechanism was searched, and one may be faster.", "search": "It's the lowest found in 16 tries with the learned potential OrbMol-v2, refined in PBE0-D3(BJ). It was followed downhill to both sides in PBE0-D3(BJ) too.", "check_against_measurements": "This kind of step is unchecked, as the check had no such case. A check on 9 measured activation energies (of β-hydride elimination from alkyls of B, Al and Ga, and of the decay of SiH4, Si2H6 and GeH4) missed its marks, as only 5 gave a saddle in PBE0. With ωB97M-V added for such saddles, 9 of the same cases give one, and ωB97M-V is off by a mean of 10 kJ/mol (6.3%), and most on Si2H6, whose saddle lies under its products. Its changes between like molecules are 83% off, and too few are clear for a verdict.", "from_the_separate_reactants_to_the_saddle_without_tunnelling": {"enthalpy_at_298_K_kJ_per_mol": {"ωB97M-V": 295.0, "PBE0-D3(BJ)": 285.2, "r²SCAN-D4": 266.6, "ωB97M(2)": 299.4, "CCSD(T)": 300.2}, "agreement": "The 5 values agree on its sign. They span 34 kJ/mol, or 11% of ωB97M-V's.", "its_parts_kJ_per_mol": {"ωB97M-V electronic energy": 317.3, "spin–orbit shift": 0.0, "PBE0-D3(BJ) zero-point energy": -22.5, "heating to 298 K": 0.1}, "PBE0-D3(BJ)_entropy_at_298_K_J_per_mol_K": 2, "ωB97M-V_Gibbs_energy_at_1_bar_kJ_per_mol": {"298 K": 294, "500 K": 294, "700 K": 293}, "D3(BJ)_dispersion's_part_of_PBE0's_value_kJ_per_mol": -2.0}, "saddle_in_PBE0-D3(BJ)": {"imaginary_wavenumber_cm⁻¹": 1611, "breaking": [{"bond": "C–H", "length_Å": 1.268, "order": 0.5}, {"bond": "N–C", "length_Å": 2.254, "order": 0.33}], "forming": [{"bond": "N–H", "length_Å": 1.511, "order": 0.27}], "moving_hydrogen's_intrinsic_charge_e": 0.31, "centre's_intrinsic_charge_e": 1.22, "atoms_Å": "Si 0.000 0.000 0.000; Cl -1.109 0.666 -1.591; Cl -1.264 -1.074 1.212; Cl 1.334 -1.370 -0.771; C 1.901 -0.629 2.957; C 1.791 0.838 2.881; C 0.780 1.579 3.516; N 0.721 1.187 0.928; H 0.934 -1.100 3.127; H 2.533 -0.845 3.830; H 2.379 -1.060 2.080; H 2.640 1.367 2.464; H 0.084 1.043 4.152; H 0.994 2.608 3.786; H 0.336 1.606 2.328; H 1.188 1.914 0.395"}}, "rates": {"method": "Transition-state theory for this one path, with no tunnelling or recrossing. It's capped where the step or its reverse would outrun the collisions of hard spheres 5 Å across. It's the forward rate alone, in the high-pressure limit, so a small molecule at a reactor's pressure can be far slower, and a surface far faster. The rates aren't checked against measurements, and an error of 10 kJ/mol changes one 8-fold at 300 °C. The methods share their entropies, whose error can be tenfold too, and isn't in the spread.", "200 °C": {"log10_of_the_rate_per_s": {"ωB97M-V": -19.5, "PBE0-D3(BJ)": -18.4, "r²SCAN-D4": -16.3, "ωB97M(2)": -20.0, "CCSD(T)": -20.0}, "spread_across_methods_in_powers_of_ten": 3.7, "in_ωB97M-V": {"set_by": "the saddle", "ΔH_kJ_per_mol": 296, "log10_of_the_prefactor_of_exp(−ΔH/RT)_per_s": 13.2}}, "300 °C": {"log10_of_the_rate_per_s": {"ωB97M-V": -13.7, "PBE0-D3(BJ)": -12.8, "r²SCAN-D4": -11.1, "ωB97M(2)": -14.1, "CCSD(T)": -14.2}, "spread_across_methods_in_powers_of_ten": 3.1, "in_ωB97M-V": {"set_by": "the saddle", "ΔH_kJ_per_mol": 296, "log10_of_the_prefactor_of_exp(−ΔH/RT)_per_s": 13.3}}, "400 °C": {"log10_of_the_rate_per_s": {"ωB97M-V": -9.6, "PBE0-D3(BJ)": -8.8, "r²SCAN-D4": -7.4, "ωB97M(2)": -9.9, "CCSD(T)": -10.0}, "spread_across_methods_in_powers_of_ten": 2.6, "in_ωB97M-V": {"set_by": "the saddle", "ΔH_kJ_per_mol": 297, "log10_of_the_prefactor_of_exp(−ΔH/RT)_per_s": 13.4}}}, "species": [{"species": "SiCl3(NHiPr)", "name": "trichloro(isopropylamino)silane", "formula": "C3H8Cl3NSi", "spin": "singlet", "starts_relaxed": {"by the learned potential": 24, "by DFT, until clearly higher": 3}, "in_PBE0-D3(BJ)": {"bonds_to_the_centre": [{"ligand": "Cl", "count": 2, "distances_Å": {"Si–Cl": 2.044}, "bond_order": 0.86, "relaxed_force_constant_N_per_m": 270, "ligand's_intrinsic_charge_e": -0.32}, {"ligand": "Cl", "count": 1, "distances_Å": {"Si–Cl": 2.033}, "bond_order": 0.9, "relaxed_force_constant_N_per_m": 295, "ligand's_intrinsic_charge_e": -0.3}, {"ligand": "NHiPr", "count": 1, "distances_Å": {"Si–N": 1.673}, "bond_order": 0.91, "relaxed_force_constant_N_per_m": 516, "ligand's_intrinsic_charge_e": -0.3}], "angles_degrees": {"Cl–Si–Cl": [105, 109, 110], "Cl–Si–N": [108, 112, 113]}, "centre's_charge_e": {"intrinsic": 1.24, "Bader": 3.02}, "dipole_moment_D": 2.78, "highest_filled_level_eV": -7.57, "orbital_gap_eV": 7.15, "zero_point_energy_kJ_per_mol": 306.3, "entropy_at_298_K_J_per_mol_K": 442, "strongest_harmonic_infrared_bands_[cm⁻¹,km/mol]": [[584, 192], [613, 172], [1156, 89], [1198, 72], [1444, 86]], "atoms_Å": "Si 0.000 0.000 0.000; Cl 1.195 -0.745 -1.481; Cl -1.784 0.566 -0.793; Cl -0.287 -1.557 1.290; C 1.767 1.729 2.913; C 1.952 1.344 1.455; C 2.946 2.250 0.747; N 0.671 1.332 0.758; H 2.719 1.706 3.447; H 1.364 2.743 2.991; H 1.072 1.049 3.407; H 2.337 0.320 1.420; H 2.587 3.283 0.749; H 3.081 1.938 -0.289; H 3.916 2.232 1.247; H 0.195 2.219 0.710"}}, {"species": "SiCl3(NH2)", "name": "aminotrichlorosilane", "formula": "H2Cl3NSi", "spin": "singlet", "starts_relaxed": {"by the learned potential": 24, "by DFT, until clearly higher": 3}, "in_PBE0-D3(BJ)": {"bonds_to_the_centre": [{"ligand": "Cl", "count": 2, "distances_Å": {"Si–Cl": 2.032}, "bond_order": 0.89, "relaxed_force_constant_N_per_m": 296, "ligand's_intrinsic_charge_e": -0.31}, {"ligand": "Cl", "count": 1, "distances_Å": {"Si–Cl": 2.043}, "bond_order": 0.86, "relaxed_force_constant_N_per_m": 280, "ligand's_intrinsic_charge_e": -0.32}, {"ligand": "NH2", "count": 1, "distances_Å": {"Si–N": 1.683}, "bond_order": 0.9, "relaxed_force_constant_N_per_m": 444, "ligand's_intrinsic_charge_e": -0.32}], "angles_degrees": {"Cl–Si–Cl": [107, 111], "Cl–Si–N": [108, 115]}, "centre's_charge_e": {"intrinsic": 1.26, "Bader": 3.02}, "dipole_moment_D": 2.35, "highest_filled_level_eV": -8.4, "orbital_gap_eV": 7.85, "zero_point_energy_kJ_per_mol": 83.2, "entropy_at_298_K_J_per_mol_K": 359, "strongest_harmonic_infrared_bands_[cm⁻¹,km/mol]": [[344, 141], [592, 360], [848, 89], [922, 120], [1567, 72]], "atoms_Å": "Si 0.000 0.000 0.000; Cl -0.602 -1.323 -1.420; Cl 0.268 1.853 -0.788; Cl -1.519 0.146 1.359; N 1.474 -0.527 0.618; H 2.049 0.090 1.168; H 1.614 -1.496 0.852"}}, {"species": "propene", "name": "propene", "formula": "C3H6", "smiles": "C=CC", "spin": "singlet"}], "run_times": ["search over shapes, conformers and spins, with the learned potential OrbMol-v2, 3 runs (7 to 16 atoms): 18 to 97 s each on 4 vCPUs (AMD EPYC).", "PBE0-D3(BJ) relaxations and vibrations, in the DFT code (16 atoms): 195 s on 8 vCPUs (AMD EPYC).", "single points in four functionals, with PBE0's charges and bond orders, in the DFT code, 2 runs (16 atoms): 81 to 97 s each on 8 vCPUs (AMD EPYC).", "PBE0-D3(BJ) relaxations and vibrations, in the DFT code, 2 runs (7 to 9 atoms): 12 to 117 s each on 4 vCPUs (AMD EPYC).", "single points in four functionals, with PBE0's charges and bond orders, in the DFT code, 2 runs (7 to 9 atoms): 27 to 37 s each on 4 vCPUs (AMD EPYC).", "CCSD(T) in a triple-zeta basis, and MP2 in a quadruple-zeta one, in the DFT code, 2 runs (16 atoms): 271 to 276 s each on 16 vCPUs (AMD EPYC).", "CCSD(T) in a triple-zeta basis, and MP2 in a quadruple-zeta one, in the DFT code, 2 runs (7 to 9 atoms): 7 to 20 s each on 8 vCPUs (AMD EPYC).", "search for the saddle point, with the learned potential OrbMol-v2 (16 atoms): 364 s on 4 vCPUs (AMD EPYC).", "PBE0-D3(BJ) saddle search and vibrations, in the DFT code (16 atoms): 361 s on 8 vCPUs (AMD EPYC)."]}